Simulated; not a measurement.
{"formula": "Bi4V2O11", "space_group": "P-1", "property": "point defect", "of": {"defect": "interstitial Bi"}, "method": {"name": "r²SCAN supercell at one k-point, searched from several starting structures in PBEsol, relaxed in VASP, given its energies by single points in our DFT code, corrected for its size, and set against HSE06's band edges", "program": "VASP 6.6.1 for the supercells' structures, with our DFT code for their energies, our DFT code for the band edges and the permittivity, and pydefect 0.10.1 for the correction", "known_error": "This sort of defect wasn't checked systematically, but donors' levels deeper than 0.1 eV were 0.4 eV from measured ones on average, and anion vacancies' 0.6 eV; formation energies were 0.5 eV off for Schottky and Frenkel pairs, nearly all in halides, and a like calculation of neutral oxygen vacancies was 0.8 eV off. All those tests but the oxygen vacancies' had VASP's energies for the supercells, and not our DFT code's. The cells weren't relaxed again in our DFT code, which would usually change the energies only slightly. A capture's relaxation and emission peak are more sensitive to that."}, "notes": ["Charges from +3 to +1 were calculated, in a supercell of 68 atoms whose images lie 10.1 Å apart. There, at one mean-value k-point, away from Γ, VASP relaxed twelve defect structures with PBEsol, and then, with r²SCAN, the best at each charge that the defect held. A relaxation stops, often at its first step in the second functional, once it is predicted to gain under 4 meV more in the first or 8 meV in the second, and that gain is counted. One that runs out of steps may have up to 50 meV left. The size correction (after Kumagai and Oba) uses a static permittivity of 26 to 53 by axis.", "Each charge's spin was chosen at a k-point that splits degenerate levels, and in PBEsol unless another came close there, so a higher one may be the true one. Only its likeliest places were calculated, so a lower one may have been missed. Only the nearest neighbours are listed, so longer bonds may be left out. In such a compound of Bi and V, HSE06's gap may be too wide as well as too narrow, and the levels' depths err with it. The edges' error also passes into the formation energies of charged states, and of those with a shallow or localised carrier."], "caution": "Some of these results are doubtful; see the notes after them.", "structure": {"cell": {"a": 5.675, "b": 5.665, "c": 8.167, "alpha": 72.41, "beta": 86.84, "gamma": 85.68}, "sites": [["Bi", "2i", 0.2508, 0.4685, 0.6642], ["Bi", "2i", 0.2617, 0.085, 0.346], ["V", "2i", 0.2283, 0.7528, 0.0264], ["O", "1a", 0, 0, 0], ["O", "2i", 0.0168, 0.7629, 0.4939], ["O", "2i", 0.1142, 0.4876, 0.1516], ["O", "2i", 0.3386, 0.7291, 0.8324], ["O", "2i", 0.4376, 0.8053, 0.1438], ["O", "2i", 0.4877, 0.2574, 0.4879]], "relaxed_in": "r²SCAN", "starting_structure": "a calculated one from the Alexandria database"}, "values": {"host_band_gap_eV": 3.3, "stable_charges": [3, 2, 1, 0], "further_charges_may_be_stable": true, "transition_levels": [{"charges": "+3/+2", "above_valence_band_eV": 2.43, "below_conduction_band_eV": 0.87}, {"charges": "+2/+1", "above_valence_band_eV": 2.7, "below_conduction_band_eV": 0.6}, {"charges": "+1/0", "above_valence_band_eV": null, "below_conduction_band_eV": null}], "formation_energy_with_fermi_level_at_valence_band_top_eV": {"+3": -3.23, "+2": -0.8, "+1": 1.91, "0": null}, "formation_energy_with_fermi_level_in_mid_gap_eV": 1.72, "growth_for_these_energies": {"favours_the_defect": "most", "chemical_potentials_from_elements_at_0_K_eV": {"Bi": -0.7}, "in_equilibrium_with": ["solid BiVO₄ from the Materials Project", "solid Bi₂₄V₂O₄₁ from the Materials Project", "solid Bi₆V₃O₁₆ from the Materials Project"]}, "opposite_growth": {"chemical_potentials_from_elements_at_0_K_eV": {"Bi": -1.6}, "in_equilibrium_with": ["O₂ gas at 1000 K and 1 bar", "solid BiVO₄ from the Materials Project", "solid Bi₂₄V₂O₄₁ from the Materials Project"], "adds_to_formation_energy_eV": 0.9}, "unpaired_electrons": {"+3": 0, "+2": 1, "+1": 0}, "capture_of_a_carrier": {"charge_before": 2, "captures": "hole", "zero_phonon_line_eV": 2.43, "relaxation_energy_eV": 0.81, "mean_phonon_energy_meV": null, "huang_rhys_factor": null, "classical_barrier_to_nonradiative_capture_eV": null, "emission_peak_if_radiative_eV": 1.62, "emission_width_at_300_K_eV": 0.6}}, "ground_state": {"method": "r²SCAN", "program": "our DFT code", "energy_above_hull_meV_per_atom": 11, "magnetic_order": "none"}, "notes_on_the_results": {"notes": ["Aligned by the mean electrostatic potential, HSE06's valence-band top lies 0.46 eV below r²SCAN's, and its conduction-band bottom 0.39 eV above r²SCAN's, whose gap is 2.45 eV with the supercell's settings. These values leave out spin–orbit coupling, which narrows the ground state's gap by 0.08 eV. Unless it is said below, a deep level stays put while those edges move, so its depth changes by that edge's shift.", "The formation energies and levels are from single points in our DFT code with r²SCAN, at the same k-point, on the structures that VASP relaxed: the perfect cell's and the defect's at charges of +3, +2 and +1. The elements' energies are our DFT code's too, as the chemical potentials are. The structures, the spins, the orbitals that decide which states count, the band masses and the relaxation that follows a capture are VASP's. So are r²SCAN's own gap and band edges above, and the energy by which the perfect crystal traps a carrier, which therefore compares only roughly with the energies here.", "The level (+1/0) isn't settled: at a charge of 0, its electron might trap itself in so polar a crystal, and no distortion that would trap it was calculated. It isn't known whether the defect can turn negative.", "At a charge of +3, it has 7 O at 2.29 to 2.70 Å. At a charge of +2, with one unpaired electron and 73% of the atoms' spin on one V, it has 7 O at 2.27 to 2.64 Å. At a charge of +1, it has 6 O at 2.30 to 2.70 Å, and one Bi atom has moved 0.8 Å away from it.", "A known phase that wasn't calculated might rule that growth out. From its element at 0 K, whatever else that would form, it costs 0.70 eV less.", "At a charge of +2 the defect can capture a hole from the valence-band top, which frees 2.43 eV. The atoms then move, and give 0.81 eV to phonons, so the emission peaks at 1.62 eV. Of that relaxation, 0.23 eV is the correction for the cell's size, mostly for the ions' polarisation beyond it. The motion and its forces are only those within the cell. By the forces that set off that motion, the phonons' mean energy is 70 meV, and so the Huang–Rhys factor is 12. That makes the band 0.56 eV wide at half its height in the cold, and 0.60 eV at 300 K. The two states' parabolas cross 0.81 eV up, which is the classical barrier to capture without light. Any error in HSE06's gap passes into these energies. The atoms' path between the two charges isn't known, so the phonons' energy, the Huang–Rhys factor and the barrier can't be trusted. The hole is taken from its band's edge, though by this method it first traps itself in this crystal, by 0.36 eV, which would lower the zero-phonon line by as much. In our tests in GaN, this method's emission peaks were 0.15 to 0.9 eV too low.", "The search stops at a charge of +3, though the defect has more electrons to lose. So a level may be missing, and the formation energy too high where the Fermi level is low.", "These further numbers aren't settled. With a calculated band mass of 1.1 free-electron masses, a hydrogen-like model would bind the electron at a charge of 0 by under 0.01 eV.", "These numbers aren't settled, and are only for information. With the Fermi level at the valence-band top, the formation energy came out at 5.20 eV or less at a charge of 0. A bound isn't a run's energy, but that of the next charge with a weakly bound carrier added.", "O₂ is taken as no richer than at 1000 K and 1 bar, and all else is at 0 K. With the Fermi level less than 1.08 eV above the valence-band top its energy is below zero, so it would form until it had pushed the Fermi level back.", "The remaining notes are on the crystal's structure and ground state.", "Such an estimate is often off by about 10 meV per atom. The estimate rests on a structure that a learned potential relaxed, and DFT didn't.", "Another structure of this formula, one from the Materials Project in space group P2_1/c, lies 5 meV per atom below the crystal.", "Without spin–orbit coupling, a wide gap in r²SCAN of an oxide of Bi is typically within about 10% of the measured edge of absorption."]}, "run_times": {"this_property": ["Our DFT code, r²SCAN single point (17 atoms, 48 k-points): 12 s on 4 vCPUs (AMD EPYC).", "Our DFT code, HSE06 single point with band energies (17 atoms, 48 k-points, bands at 2 k-points): 2.3 min on 16 vCPUs (AMD EPYC).", "Our DFT code, r²SCAN single point with band energies (17 atoms, 80 k-points, bands at 4 k-points): 10 s on 16 vCPUs (AMD EPYC).", "Our DFT code, r²SCAN DFPT Γ-point phonons, permittivity and Born charges with their ground state (17 atoms, 72 k-points, further k-points of its own for the field's response): 67 s on 16 vCPUs (AMD EPYC).", "Our DFT code, r²SCAN DFPT Γ-point phonons with their ground state (17 atoms, 280 k-points): 4.5 min on 16 vCPUs (AMD EPYC).", "pydefect, finite-size charge corrections, 17 runs: 2 to 3 s each on 4 vCPUs (AMD EPYC), summing to 39 s.", "Our DFT code, r²SCAN single point, 4 runs (1 k-point): from 33 s (69 atoms, charged cell) to 55 s (68 atoms) on 4 vCPUs (Intel Xeon), summing to 2.8 min.", "Its runs, timed or not, include those on the perfect crystal, and any on an element, but not those behind its hull of competing phases."]}}